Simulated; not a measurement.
{"formula": "Li2SnS3", "space_group": "C2/c", "property": "Bader charges", "method": {"name": "r²SCAN, with Bader's analysis of the density", "program": "our DFT code", "known_error": "In our tests on over 100 crystals, our DFT code's and VASP's mean charges of an element differed by 0.01 e in the median, and by about 0.3 e at most, in perchlorates, where our DFT code's match a calculation with all the electrons."}, "notes": ["A Bader charge is not an oxidation state: in a salt it's usually smaller, and in an alloy it also counts how the atoms share the space.", "Our own script averages the atoms' charges, and gives any maximum of the density on a bond between two like atoms of a non-metal or metalloid to those atoms.", "The values leave out spin–orbit coupling.", "The remaining notes are on the crystal's structure and ground state.", "The crystal lies 8 meV per atom above another structure of this formula, one built by analogy with a form of Li₂SnSe₃, in space group Cc.", "A real form can lie above another if it is made at high pressure or temperature. DFT can also misrank two forms, as r²SCAN puts rutile above anatase, and hcp Co above bcc.", "The gap in r²SCAN is typically 20 to 30% too narrow, by our tests."], "structure": {"cell": {"a": 6.42, "b": 11.128, "c": 12.447, "beta": 99.88}, "sites": [["Li", "4c", 0.25, 0.25, 0], ["Li", "4e", 0, 0.5827, 0.25], ["Li", "8f", 0.2432, 0.0852, 0.5], ["Sn", "4e", 0, 0.2501, 0.25], ["Sn", "4e", 0, 0.9165, 0.25], ["S", "8f", 0.1119, 0.0828, 0.1306], ["S", "8f", 0.1346, 0.4079, 0.1287], ["S", "8f", 0.1351, 0.2424, 0.6305]], "relaxed_in": "r²SCAN", "starting_structure": "a measured one from the Crystallography Open Database"}, "values": {"mean_charges_e": {"Li": 0.9, "Sn": 1.74, "S": -1.18}, "mean_basin_volumes_Å3": {"Li": 3.8, "Sn": 14.1, "S": 29.3}}, "ground_state": {"method": "r²SCAN", "program": "our DFT code", "energy_above_hull_meV_per_atom": 8, "magnetic_order": "none"}, "run_times": {"this_property": ["Our DFT code, r²SCAN single point with Bader charges (24 atoms, 105 k-points): 14 s on 16 vCPUs (AMD EPYC)."]}}